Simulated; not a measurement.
{"title": "On LaCl₃(10-10), one La atom takes 3 OCH₃ in exchange for the surface's halide", "sort": "ligand exchange", "process": "A model of a step in thermal atomic layer etching. Materials and reagents are varied systematically, so this pair needn't be a known or workable etch.", "surface": "LaCl₃(10-10). The reacting atom is one of the top La atoms, chosen for its low coordination. It starts with 8 Cl as neighbours, of which no Cl is terminal.", "notation": "Each energy is that of its equation's right side less the left, so it's negative where energy is released. What isn't in square brackets is a gas.", "series": [{"series": "On LaCl₃(10-10), one La atom takes 3 of an anionic ligand in exchange for the surface's halide", "what_changes": "the ligand", "here": "OCH₃"}, {"series": "On LaCl₃(10-10), one La atom takes one OCH₃ after another", "what_changes": "their number", "here": 3}, {"series": "On chlorides, heavier halides and chlorinated surfaces, a metal atom takes as many OCH₃ as its valence", "what_changes": "the surface", "here": "LaCl₃(10-10)"}], "method": {"slab": "The slab was cut from the crystal, at r²SCAN+rVV10's lattice, as a stoichiometric and nonpolar one whose ending the learned potential PET-MAD chose. Both its sides were relaxed in r²SCAN+rVV10 before its lowest atoms were held. For this record DFT relaxed all but the 24 held atoms of the slab's 96 (La₂₄Cl₇₂), in a periodic cell of 14.92 by 15.09 Å at 60° (1.96 nm²) that is 32.5 Å high.", "dft": "Plane-wave PAW DFT in our DFT code, with a cutoff of 570 eV (around which the plane waves fade out), the Γ point alone, Gaussian smearing of 0.02 eV and a dipole correction. Each gas is one molecule in a box, at the same cutoff. Structures were converged on r²SCAN+rVV10's own forces, to 0.03 eV/Å unless a doubt says otherwise, by our optimiser, in which a learned potential only chooses the next point. Each energy is then a single point with a search for lower electronic states, magnetic ones included. The values in HSE06-D3(BJ), rev-vdW-DF2, RPBE and ωB97M-V are such single points on r²SCAN+rVV10's structures, and not those methods' own minima or saddles. RPBE has no dispersion term, so can put a state that dispersion binds, as it does a large adsorbed molecule, far too high.", "search": "Each changed surface was searched with the potential PET-MAD-S 1.6, learned from r²SCAN without spin, with D3(BJ) added, in 432 to 480 relaxations from random starts, short hot dynamics, ligands placed anew and hops of anions. Only forms in which every ligand is whole and bonded to the reacting atom, and no other metal atom has moved by over 1.6 Å, were counted. Those counts include a deeper search, from new starts and with more moves of anions, for the surface with 2 OCH₃ on its La atom and 2 Cl fewer, the surface with 3 OCH₃ on its La atom and 3 Cl fewer and the surface without its La atom and 3 Cl. The vacancy was also searched without the limit on moves, which gained 0.1 eV at most. Molecules' shapes and spins were searched with the learned potential OrbMol-v2. DFT relaxed the lowest one or few of each, and its own lowest is given. A lower form may exist.", "crystal": "The bulk crystal is LaCl₃ in the space group P6_3/m, relaxed in r²SCAN+rVV10, with a 4×4×5 mesh of k-points."}, "known_errors": ["This sort missed our check against the temperatures at which chlorosilanes and TiCl₄ begin to etch fluoride powders, which tests only an order. Over 17 cases, the energy of an atom's whole removal from one flat face in r²SCAN+rVV10 put 28 of 38 like pairs (74%) in the measured order, where the mark was 75% and chance gives 50%. Those cases rest on seven slabs, and no other ligand or sort of surface was tested.", "A search with twice the effort and another seed led DFT to a form of one of the changed surfaces over 0.1 eV lower in 11 of 46 repeated cases (by up to 1.33 eV). Those repeats were made without any deeper search. On halides, slabs with 1.5 to 2.1 times the atoms changed 12 cases' energies by 0.076 eV on average (2.1% of their mean size), and by at most 0.22. VASP, on the same structures and where it found the same total moments, changed 26 cases' energies by 0.035 eV on average (1.3% of their mean size), and by at most 0.18. A finer k-mesh changed 24 cases' energies by 0.007 eV on average (0.2% of their mean size), and by at most 0.08.", "With two or more ligands on the atom, one search alone can miss a far lower form. ", "Molecules and crystals passed our check of the changes between like cases, against measured or tabulated enthalpies, which include the vibrations that these energies lack. r²SCAN+rVV10's mean errors, with their shares of the enthalpies' mean size, were 0.17 eV (5%) for 19 sublimations of halides, 0.10 eV (9%) for 13 gaseous dimers and adducts, 0.31 eV (33%) for 9 gas reactions that each exchange two to four F for Cl (half of it from InF₃ alone) and 0.33 eV (35%) for 4 reactions that form gaseous acetylacetonates. In the first two groups its values mostly lie above the enthalpies. On r²SCAN+rVV10's structures the four shares were 4, 8, 50 and 52% in HSE06-D3(BJ); 11, 10, 39 and 46% in rev-vdW-DF2; 43, 42, 41 and 53% in RPBE; 4, 5, 35 and 24% in ωB97M-V.", "Energies are electronic ones, extrapolated to no smearing, with no zero-point, thermal or entropy terms and no spin–orbit coupling. They hold for this slab and coverage, and the slab's size wasn't varied for this case.", "These are differences between minima. No barrier was calculated, nor any decomposition of the ligands, and each gas is the one written molecule, though some would condense or form larger ones."], "values": [{"quantity": "energy to take up the last ligand from its acid", "definition": "[the surface with 2 OCH₃ on its La atom and 2 Cl fewer] + CH₃OH → [the surface with 3 OCH₃ on its La atom and 3 Cl fewer] + HCl", "eV": {"r²SCAN+rVV10": 0.68, "HSE06-D3(BJ)": 0.77, "rev-vdW-DF2": 0.61, "RPBE": 0.78, "ωB97M-V": 0.71}, "agreement": "The 4 methods with dispersion agree on the sign, and span 0.16 eV, or 24% of r²SCAN+rVV10's value. RPBE, without dispersion, has the same sign as r²SCAN+rVV10."}, {"quantity": "energy for the atom to leave with its ligands", "definition": "[the surface with 3 OCH₃ on its La atom and 3 Cl fewer] → [the surface without its La atom and 3 Cl] + La(OCH₃)₃", "eV": {"r²SCAN+rVV10": 5.12, "HSE06-D3(BJ)": 5.04, "rev-vdW-DF2": 4.58, "RPBE": 1.87, "ωB97M-V": 5.59}, "agreement": "The 4 methods with dispersion agree on the sign, and span 1.01 eV, or 20% of r²SCAN+rVV10's value. RPBE, without dispersion, has the same sign as r²SCAN+rVV10."}, {"quantity": "energy for the atom to leave as its plain halide", "definition": "[the starting surface] → [the surface without its La atom and 3 Cl] + LaCl₃", "eV": {"r²SCAN+rVV10": 4.93, "HSE06-D3(BJ)": 5.1, "rev-vdW-DF2": 4.51, "RPBE": 2.21, "ωB97M-V": 5.44}, "agreement": "The 4 methods with dispersion agree on the sign, and span 0.93 eV, or 19% of r²SCAN+rVV10's value. RPBE, without dispersion, has the same sign as r²SCAN+rVV10."}, {"quantity": "energy of the whole removal from this site", "definition": "[the starting surface] + 3 CH₃OH → [the surface without its La atom and 3 Cl] + La(OCH₃)₃ + 3 HCl", "eV": {"r²SCAN+rVV10": 6.76, "HSE06-D3(BJ)": 7.01, "rev-vdW-DF2": 6.05, "RPBE": 3.93, "ωB97M-V": 7.26}, "agreement": "The 4 methods with dispersion agree on the sign, and span 1.21 eV, or 18% of r²SCAN+rVV10's value. RPBE, without dispersion, has the same sign as r²SCAN+rVV10."}, {"quantity": "energy of the whole removal from the bulk crystal", "definition": "[one La atom's share of the bulk crystal] + 3 CH₃OH → La(OCH₃)₃ + 3 HCl", "eV": {"r²SCAN+rVV10": 5.32, "HSE06-D3(BJ)": 5.56, "rev-vdW-DF2": 4.73, "RPBE": 3.22, "ωB97M-V": 5.62}, "agreement": "The 4 methods with dispersion agree on the sign, and span 0.89 eV, or 17% of r²SCAN+rVV10's value. RPBE, without dispersion, has the same sign as r²SCAN+rVV10."}], "notes": ["In the search for the surface with 3 OCH₃ on its La atom and 3 Cl fewer, the learned potential met a form 0.11 eV below its own lowest, in which a ligand was no longer bonded to the reacting atom, and which DFT didn't calculate. That form was passed over, so the state may be metastable.", "With 3 OCH₃, a ligand is mainly bonded to a neighbouring La atom."], "states": {"about": "All of these are r²SCAN+rVV10's, unless a key names another method. An atom's number is its place in the cell, and a bonded neighbour is any atom within about 1.3 times the sum of the covalent radii. A slab's gap and edges are those of the whole thin slab at its k-points, surface states and underside included, so they aren't the material's own. Where a molecule has no bound empty level, its LUMO is a state of its box. The dipole is the whole cell's, and is positive where its positive end is on top. Numbers differ from state to state. Positions are those of the reacting atom, its ligands and their bonded neighbours, or of the atoms around a vacancy, with the vacuum along +z.", "each": [{"state": "the starting surface", "formula": "La₂₄Cl₇₂", "bonded_neighbours_Å": {"La22": "8 Cl at 2.87 to 3.00"}, "bonds_that_tie_it_to_the_surface_Å": {"La22": [2.87, 2.87, 2.89, 2.93, 2.95, 2.95, 3.0, 3.0]}, "bader_charges_e": {"La22": 2.14}, "gap_eV": {"r²SCAN+rVV10": 4.34, "HSE06-D3(BJ)": 5.71}, "band_edges_from_the_vacuum_eV": {"r²SCAN+rVV10": {"highest_filled": -8.01, "lowest_empty": -3.68}, "HSE06-D3(BJ)": {"highest_filled": -8.57, "lowest_empty": -2.87}}, "dipole_e_Å": -0.01, "positions_Å": "La22 11.19 1.09 16.20; Cl56 10.42 -1.09 14.37; Cl57 13.23 -1.09 16.48; Cl65 12.98 1.09 13.88; Cl75 10.42 3.28 14.37; Cl76 13.23 3.28 16.48; Cl77 8.31 1.09 15.90; Cl85 10.32 -1.09 17.85; Cl89 10.31 3.28 17.85"}, {"state": "the surface with 2 OCH₃ on its La atom and 2 Cl fewer", "formula": "La₂₄C₂H₆O₂Cl₇₀", "other_starts_relaxed_by_dft_lie_higher_by_eV": [0.0, 0.0, 0.17], "bonded_neighbours_Å": {"La22": "O95 2.39, O100 2.65, Cl65 2.88, Cl75 2.92, Cl76 2.93, Cl58 2.97, Cl56 3.05, Cl57 3.09"}, "bonds_that_tie_it_to_the_surface_Å": {"La22": [2.88, 2.92, 2.93, 2.97, 3.05, 3.09]}, "ligands'_bonds_to_metal_atoms_Å": ["OCH₃: O95–La20 2.37, O95–La22 2.39", "OCH₃: O100–La16 2.57, O100–La20 2.66, O100–La22 2.65"], "rise_from_its_starting_place_Å": -0.1, "bader_charges_e": {"La22": 2.17, "O95": -1.23, "O100": -1.24, "sum over the ligands": -1.39}, "gap_eV": {"r²SCAN+rVV10": 4.29, "HSE06-D3(BJ)": 5.69}, "dipole_e_Å": 0.46}, {"state": "the surface with 3 OCH₃ on its La atom and 3 Cl fewer", "formula": "La₂₄C₃H₉O₃Cl₆₉", "other_starts_relaxed_by_dft_lie_higher_by_eV": [0.16, 0.16], "bonded_neighbours_Å": {"La22": "O99 2.38, O94 2.49, O104 2.96, Cl64 2.88, Cl76 2.89, Cl56 2.97, Cl74 3.00, Cl75 3.04"}, "bonds_that_tie_it_to_the_surface_Å": {"La22": [2.88, 2.89, 2.97, 3.0, 3.04]}, "ligands'_bonds_to_metal_atoms_Å": ["OCH₃: O94–La20 2.39, O94–La22 2.49", "OCH₃: O99–La14 2.44, O99–La22 2.38", "OCH₃: O104–La14 2.54, O104–La17 2.51, O104–La22 2.96"], "rise_from_its_starting_place_Å": -0.1, "bader_charges_e": {"La22": 2.18, "O94": -1.23, "O99": -1.23, "O104": -1.23, "sum over the ligands": -2.1}, "gap_eV": {"r²SCAN+rVV10": 4.06, "HSE06-D3(BJ)": 5.62}, "band_edges_from_the_vacuum_eV": {"r²SCAN+rVV10": {"highest_filled": -7.06, "lowest_empty": -3.0}, "HSE06-D3(BJ)": {"highest_filled": -7.78, "lowest_empty": -2.16}}, "dipole_e_Å": 0.77, "positions_Å": "La14 11.35 -2.99 16.11; La17 14.83 -1.11 14.15; La20 11.18 5.25 16.21; La22 11.24 1.08 16.10; Cl56 10.46 -1.02 14.15; Cl64 13.01 1.15 13.84; Cl74 10.43 3.26 14.20; Cl75 13.33 3.24 16.50; Cl76 8.35 1.07 15.91; O94 10.56 3.18 17.25; C95 9.63 3.39 18.30; H96 9.53 4.46 18.55; H97 8.63 3.03 18.03; H98 9.95 2.88 19.22; O99 10.74 -0.94 17.27; C100 9.84 -0.80 18.36; H101 10.27 -1.23 19.27; H102 9.64 0.26 18.57; H103 8.88 -1.27 18.16; O104 13.13 -1.19 16.01; C105 13.61 -1.18 17.34; H106 13.23 -2.04 17.93; H107 14.70 -1.24 17.40; H108 13.31 -0.27 17.89"}, {"state": "CH₃OH", "formula": "CH₄O", "bonded_neighbours_Å": {"H1": "O2 0.96"}, "bader_charges_e": {"H1": 0.56, "O2": -1.11}}, {"state": "HCl", "formula": "HCl", "bonded_neighbours_Å": {"H1": "Cl2 1.28"}, "bader_charges_e": {"H1": 0.29, "Cl2": -0.29}}, {"state": "the surface without its La atom and 3 Cl", "formula": "La₂₃Cl₆₉", "other_starts_relaxed_by_dft_lie_higher_by_eV": [0.01, 0.19, 0.56], "bonded_neighbours_Å": {"Cl55": "La13 2.77, La14 2.88", "Cl73": "La21 2.77, La20 2.88", "Cl63": "La17 2.80, La16 2.80", "Cl85": "La20 2.76, La16 2.98", "Cl81": "La14 2.76, La17 2.98", "La14": "Cl81 2.76, Cl54 2.85, Cl55 2.88, Cl59 2.89, Cl82 2.90, Cl56 2.90, Cl76 2.94", "La20": "Cl85 2.76, Cl61 2.85, Cl73 2.88, Cl84 2.89, Cl68 2.89, Cl70 2.90, Cl69 2.93", "La16": "9 Cl at 2.80 to 3.09"}, "gap_eV": {"r²SCAN+rVV10": 4.16, "HSE06-D3(BJ)": 5.48}, "dipole_e_Å": 0.16, "positions_Å": "La14 18.58 9.74 15.98; La16 22.20 16.32 14.21; La20 18.58 18.67 15.98; Cl55 17.50 12.23 15.02; Cl63 20.38 14.20 14.05; Cl73 17.50 16.18 15.02; Cl81 20.50 11.62 16.61; Cl85 20.50 16.79 16.61"}, {"state": "La(OCH₃)₃", "formula": "LaC₃H₉O₃", "bonded_neighbours_Å": {"La1": "O12 2.15, O7 2.15, O2 2.15"}, "bader_charges_e": {"La1": 2.13, "O2": -1.26, "O7": -1.26, "O12": -1.26}, "homo_lumo_gap_eV": {"r²SCAN+rVV10": 4.56, "HSE06-D3(BJ)": 5.1}, "positions_Å": "La1 9.63 8.58 9.04; O2 8.28 8.67 10.71; C3 7.54 8.87 11.88; H4 7.36 7.93 12.41; H5 6.56 9.32 11.65; H6 8.06 9.55 12.57; O7 11.58 7.87 9.58; C8 12.86 7.57 10.05; H9 13.57 7.42 9.22; H10 13.26 8.39 10.67; H11 12.87 6.66 10.66; O12 9.70 10.43 7.94; C13 9.83 11.72 7.42; H14 9.97 11.69 6.33; H15 8.94 12.32 7.62; H16 10.70 12.24 7.84"}, {"state": "LaCl₃", "formula": "LaCl₃", "bonded_neighbours_Å": {"La1": "Cl3 2.58, Cl4 2.58, Cl2 2.58"}, "bader_charges_e": {"La1": 2.07, "Cl4": -0.69}}]}, "run_times": ["r²SCAN+rVV10 relaxation in our DFT code, with the learned potential PET-MAD choosing the steps, 17 runs (92 to 108 atoms): 38 to 339 s each on 16 vCPUs (AMD EPYC, Intel Xeon).", "r²SCAN+rVV10 single point in our DFT code, with a search for lower electronic states, 17 runs (92 to 108 atoms): 76 to 195 s each on 16 vCPUs (AMD EPYC, Intel Xeon).", "search for low forms with the learned potential PET-MAD and D3(BJ), 9 runs (92 to 108 atoms): 737 to 2,446 s each on 16 vCPUs (AMD EPYC, Intel Xeon).", "search for low forms with the learned potential PET-MAD and D3(BJ) (96 atoms): 1,406 s on 32 vCPUs (AMD EPYC).", "rev-vdW-DF2 single point in our DFT code, with a search for lower electronic states, 5 runs (92 to 108 atoms): 58 to 193 s each on 16 vCPUs (AMD EPYC, Intel Xeon).", "RPBE single point in our DFT code, with a search for lower electronic states, 5 runs (92 to 108 atoms): 40 to 156 s each on 16 vCPUs (AMD EPYC, AMD EPYC 9755).", "HSE06-D3(BJ) single point in our DFT code, with a search for lower electronic states, 3 runs (92 to 96 atoms): 18 to 22 s each on one H200.", "ωB97M-V single point in our DFT code, with a search for lower electronic states, 3 runs (96 to 108 atoms): 46 to 68 s each on one H100.", "HSE06-D3(BJ) single point in our DFT code, with a search for lower electronic states, 2 runs (104 to 108 atoms): 22 s each on one H100.", "search for a molecule's low forms with the learned potential OrbMol-v2, 4 runs (2 to 16 atoms): 9 to 37 s each on 8 vCPUs (AMD EPYC, Intel Xeon).", "r²SCAN+rVV10 relaxation of a molecule in our DFT code, with the learned potential OrbMol-v2 choosing the steps, 4 runs (2 to 16 atoms): 13 to 79 s each on 16 vCPUs (AMD EPYC, Intel Xeon).", "r²SCAN+rVV10 single point of a molecule in our DFT code, with a search for lower electronic states, 3 runs (2 to 6 atoms): 37 to 38 s each on 8 vCPUs (AMD EPYC).", "rev-vdW-DF2 single point of a molecule in our DFT code, with a search for lower electronic states, 3 runs (2 to 6 atoms): 20 to 26 s each on 8 vCPUs (AMD EPYC).", "RPBE single point of a molecule in our DFT code, with a search for lower electronic states, 3 runs (2 to 6 atoms): 9 to 15 s each on 8 vCPUs (AMD EPYC).", "HSE06-D3(BJ) single point of a molecule in our DFT code, with a search for lower electronic states, 3 runs (2 to 6 atoms): 17 to 31 s each on 8 vCPUs (AMD EPYC).", "ωB97M-V single point of a molecule in our DFT code, with a search for lower electronic states, 3 runs (2 to 6 atoms): 60 to 80 s each on 8 vCPUs (AMD EPYC).", "ωB97M-V single point in our DFT code, with a search for lower electronic states, 2 runs (92 atoms): 45 to 48 s each on one H200.", "r²SCAN+rVV10 single point of a molecule in our DFT code, with a search for lower electronic states (16 atoms): 102 s on 16 vCPUs (Intel Xeon).", "rev-vdW-DF2 single point of a molecule in our DFT code, with a search for lower electronic states (16 atoms): 60 s on 16 vCPUs (Intel Xeon).", "RPBE single point of a molecule in our DFT code, with a search for lower electronic states (16 atoms): 22 s on 16 vCPUs (AMD EPYC).", "HSE06-D3(BJ) single point of a molecule in our DFT code, with a search for lower electronic states (16 atoms): 140 s on 16 vCPUs (Intel Xeon Platinum 8375C).", "ωB97M-V single point of a molecule in our DFT code, with a search for lower electronic states (16 atoms): 250 s on 16 vCPUs (Intel Xeon 6975P-C).", "r²SCAN+rVV10 single point of the bulk crystal in our DFT code, with a search for lower electronic states (8 atoms): 7 s on 16 vCPUs (AMD EPYC).", "rev-vdW-DF2 single point of the bulk crystal in our DFT code, with a search for lower electronic states (8 atoms): 5 s on 16 vCPUs (AMD EPYC).", "RPBE single point of the bulk crystal in our DFT code, with a search for lower electronic states (8 atoms): 5 s on 16 vCPUs (AMD EPYC).", "HSE06-D3(BJ) single point of the bulk crystal in our DFT code, with a search for lower electronic states (8 atoms): 97 s on 16 vCPUs (AMD EPYC).", "ωB97M-V single point of the bulk crystal in our DFT code, with a search for lower electronic states (8 atoms): 18 s on one H200."]}